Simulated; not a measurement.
{"series": "on α-cristobalite SiO₂(101) with 4.9 single silanols per nm²: first MCl₄ binds at O–H and loses Cl as HCl; and in this step H₂ replaces the grafted group's Cl with H, releasing HCl", "what_changes": "the central atom M", "about": "These values are gathered from the members' own records, and the series may have further members that aren't given here. A pair of members is compared in the methods that have both. The methods disagree on it if two put it in opposite orders, each by more than any stated margin, and it's otherwise too close to tell if one is within that margin. Signs are counted likewise. A percentage is null where the mean size is within the margin. Agreement between methods doesn't show that they're right.", "quantities": [{"quantity": "the barrier from the lowest earlier minimum on the surface to the saddle, in eV", "methods_and_checks": [{"for": ["Si"], "about": "Plane-wave PAW DFT on slabs in VASP 6.6.1, with no zero-point terms. A learned potential proposed the structures, r²SCAN+rVV10 converged them, and any other method is a single point on those. This sort of step missed our check against measurements. Against 4 measured apparent activation energies, of silanes with silica's OH and of water with Al–CH₃, with zero-point terms added, r²SCAN+rVV10 was off by 0.27 eV on average (31% of their mean size), and too low in 2. On the same structures the error was 0.26 eV (30%) in HSE06-D3(BJ), 0.28 eV (33%) in rev-vdW-DF2, 0.48 eV (56%) in RPBE. Of 5 differences over 0.3 eV between those cases, r²SCAN+rVV10 had the right sign in 3, and was off by 0.45 eV (55%) on average. One reference was measured in supercritical CO₂, and one is our slope through two measured rates. No barrier of a metal precursor, or on a nitride, was checked. As a rough test of energies, one molecule's ligand exchanges in r²SCAN+rVV10 released this share of a whole cycle's measured heat, which includes the film's condensation: 72% for Al₂O₃. These checks, and any counts of repeated searches, are from calculations in our DFT code, another code. On our DFT code's structures for 81 cases, VASP's barriers and energies differed from that code's by a mean 0.016 eV in r²SCAN+rVV10 (1.4% of their mean size), by 0.009 eV or less in HSE06-D3(BJ) and RPBE (under 1%), and by 0.031 eV in rev-vdW-DF2 (3%). In the 38 quickest of 64 cases that were repeated whole, r²SCAN+rVV10's values differed by a median 0.013 eV (1%). But three of those searches ended with another path or site, and had values up to fourfold, or 1.5 eV, apart. RPBE has no dispersion term, so can put a state that dispersion binds, as it does a large adsorbed molecule, far too high. The methods' agreement is therefore also counted without it. A value “on a cluster” is a hybrid's on the slab, corrected to the named method on a cluster that is cut from it, and so isn't independent of that hybrid's."}, {"for": ["Zr"], "about": "Plane-wave PAW DFT on slabs in VASP 6.6.1, with no zero-point terms. A learned potential proposed the structures, r²SCAN+rVV10 converged them, and any other method is a single point on those. This sort of step missed our check against measurements. Against 4 measured apparent activation energies, of silanes with silica's OH and of water with Al–CH₃, with zero-point terms added, r²SCAN+rVV10 was off by 0.27 eV on average (31% of their mean size), and too low in 2. On the same structures the error was 0.26 eV (30%) in HSE06-D3(BJ), 0.28 eV (33%) in rev-vdW-DF2, 0.48 eV (56%) in RPBE. Of 5 differences over 0.3 eV between those cases, r²SCAN+rVV10 had the right sign in 3, and was off by 0.45 eV (55%) on average. One reference was measured in supercritical CO₂, and one is our slope through two measured rates. No barrier of a metal precursor, or on a nitride, was checked. As a rough test of energies, one molecule's ligand exchanges in r²SCAN+rVV10 released this share of a whole cycle's measured heat, which includes the film's condensation: 72% for Al₂O₃. These checks, and any counts of repeated searches, are from calculations in our DFT code, another code. On our DFT code's structures for 81 cases, VASP's barriers and energies differed from that code's by a mean 0.016 eV in r²SCAN+rVV10 (1.4% of their mean size), by 0.009 eV or less in HSE06-D3(BJ) and RPBE (under 1%), and by 0.031 eV in rev-vdW-DF2 (3%). In the 38 quickest of 64 cases that were repeated whole, r²SCAN+rVV10's values differed by a median 0.013 eV (1%). But three of those searches ended with another path or site, and had values up to fourfold, or 1.5 eV, apart. RPBE has no dispersion term, so can put a state that dispersion binds, as it does a large adsorbed molecule, far too high. The methods' agreement is therefore also counted without it."}], "members": [{"member": "Si", "r²SCAN+rVV10": 2.2, "CCSD(T) on a cluster": 2.47, "HSE06-D3(BJ)": 2.21, "rev-vdW-DF2": 2.16, "RPBE": 2.24, "ωB97M-V on a cluster": 2.39}, {"member": "Zr", "r²SCAN+rVV10": 1.63, "HSE06-D3(BJ)": 1.62, "rev-vdW-DF2": 1.61, "RPBE": 1.64}], "agreement": {"margin": 0.03, "all methods but CCSD(T) on a cluster and RPBE and ωB97M-V on a cluster": {"on_each_member's_sign": {"agree": 2, "disagree": 0}, "on_each_pair's_order": {"agree": 1, "disagree": 0}}, "all methods": {"on_each_member's_sign": {"agree": 2, "disagree": 0}, "on_each_pair's_order": {"agree": 1, "disagree": 0}}, "HSE06-D3(BJ) against r²SCAN+rVV10": {"on_each_member's_sign": {"agree": 2, "disagree": 0}, "on_each_pair's_order": {"agree": 1, "disagree": 0}, "mean_difference": 0.0, "mean_absolute_difference_as_percent_of_the_mean_size": 0.5, "mean_absolute_difference_in_changes_between_members_as_percent_of_their_mean_size": 3.5}, "rev-vdW-DF2 against r²SCAN+rVV10": {"on_each_member's_sign": {"agree": 2, "disagree": 0}, "on_each_pair's_order": {"agree": 1, "disagree": 0}, "mean_difference": -0.03, "mean_absolute_difference_as_percent_of_the_mean_size": 1.6, "mean_absolute_difference_in_changes_between_members_as_percent_of_their_mean_size": 3.5}, "RPBE against r²SCAN+rVV10": {"on_each_member's_sign": {"agree": 2, "disagree": 0}, "on_each_pair's_order": {"agree": 1, "disagree": 0}, "mean_difference": 0.025, "mean_absolute_difference_as_percent_of_the_mean_size": 1.3, "mean_absolute_difference_in_changes_between_members_as_percent_of_their_mean_size": 5.3}}}, {"quantity": "the largest rise on the whole way from the reactants to the products, any desorption included, in eV", "methods_and_checks": [{"for": ["Si"], "about": "Plane-wave PAW DFT on slabs in VASP 6.6.1, with no zero-point terms. A learned potential proposed the structures, r²SCAN+rVV10 converged them, and any other method is a single point on those. This sort of step missed our check against measurements. Against 4 measured apparent activation energies, of silanes with silica's OH and of water with Al–CH₃, with zero-point terms added, r²SCAN+rVV10 was off by 0.27 eV on average (31% of their mean size), and too low in 2. On the same structures the error was 0.26 eV (30%) in HSE06-D3(BJ), 0.28 eV (33%) in rev-vdW-DF2, 0.48 eV (56%) in RPBE. Of 5 differences over 0.3 eV between those cases, r²SCAN+rVV10 had the right sign in 3, and was off by 0.45 eV (55%) on average. One reference was measured in supercritical CO₂, and one is our slope through two measured rates. No barrier of a metal precursor, or on a nitride, was checked. As a rough test of energies, one molecule's ligand exchanges in r²SCAN+rVV10 released this share of a whole cycle's measured heat, which includes the film's condensation: 72% for Al₂O₃. These checks, and any counts of repeated searches, are from calculations in our DFT code, another code. On our DFT code's structures for 81 cases, VASP's barriers and energies differed from that code's by a mean 0.016 eV in r²SCAN+rVV10 (1.4% of their mean size), by 0.009 eV or less in HSE06-D3(BJ) and RPBE (under 1%), and by 0.031 eV in rev-vdW-DF2 (3%). In the 38 quickest of 64 cases that were repeated whole, r²SCAN+rVV10's values differed by a median 0.013 eV (1%). But three of those searches ended with another path or site, and had values up to fourfold, or 1.5 eV, apart. RPBE has no dispersion term, so can put a state that dispersion binds, as it does a large adsorbed molecule, far too high. The methods' agreement is therefore also counted without it. A value “on a cluster” is a hybrid's on the slab, corrected to the named method on a cluster that is cut from it, and so isn't independent of that hybrid's."}, {"for": ["Zr"], "about": "Plane-wave PAW DFT on slabs in VASP 6.6.1, with no zero-point terms. A learned potential proposed the structures, r²SCAN+rVV10 converged them, and any other method is a single point on those. This sort of step missed our check against measurements. Against 4 measured apparent activation energies, of silanes with silica's OH and of water with Al–CH₃, with zero-point terms added, r²SCAN+rVV10 was off by 0.27 eV on average (31% of their mean size), and too low in 2. On the same structures the error was 0.26 eV (30%) in HSE06-D3(BJ), 0.28 eV (33%) in rev-vdW-DF2, 0.48 eV (56%) in RPBE. Of 5 differences over 0.3 eV between those cases, r²SCAN+rVV10 had the right sign in 3, and was off by 0.45 eV (55%) on average. One reference was measured in supercritical CO₂, and one is our slope through two measured rates. No barrier of a metal precursor, or on a nitride, was checked. As a rough test of energies, one molecule's ligand exchanges in r²SCAN+rVV10 released this share of a whole cycle's measured heat, which includes the film's condensation: 72% for Al₂O₃. These checks, and any counts of repeated searches, are from calculations in our DFT code, another code. On our DFT code's structures for 81 cases, VASP's barriers and energies differed from that code's by a mean 0.016 eV in r²SCAN+rVV10 (1.4% of their mean size), by 0.009 eV or less in HSE06-D3(BJ) and RPBE (under 1%), and by 0.031 eV in rev-vdW-DF2 (3%). In the 38 quickest of 64 cases that were repeated whole, r²SCAN+rVV10's values differed by a median 0.013 eV (1%). But three of those searches ended with another path or site, and had values up to fourfold, or 1.5 eV, apart. RPBE has no dispersion term, so can put a state that dispersion binds, as it does a large adsorbed molecule, far too high. The methods' agreement is therefore also counted without it."}], "members": [{"member": "Si", "r²SCAN+rVV10": 2.2, "CCSD(T) on a cluster": 2.47, "HSE06-D3(BJ)": 2.21, "rev-vdW-DF2": 2.16, "RPBE": 2.31, "ωB97M-V on a cluster": 2.39}, {"member": "Zr", "r²SCAN+rVV10": 2.08, "HSE06-D3(BJ)": 1.97, "rev-vdW-DF2": 2.02, "RPBE": 1.68}], "agreement": {"margin": 0.03, "all methods but CCSD(T) on a cluster and RPBE and ωB97M-V on a cluster": {"on_each_member's_sign": {"agree": 2, "disagree": 0}, "on_each_pair's_order": {"agree": 1, "disagree": 0}}, "all methods": {"on_each_member's_sign": {"agree": 2, "disagree": 0}, "on_each_pair's_order": {"agree": 1, "disagree": 0}}, "HSE06-D3(BJ) against r²SCAN+rVV10": {"on_each_member's_sign": {"agree": 2, "disagree": 0}, "on_each_pair's_order": {"agree": 1, "disagree": 0}, "mean_difference": -0.05, "mean_absolute_difference_as_percent_of_the_mean_size": 2.8, "mean_absolute_difference_in_changes_between_members_as_percent_of_their_mean_size": 100.0}, "rev-vdW-DF2 against r²SCAN+rVV10": {"on_each_member's_sign": {"agree": 2, "disagree": 0}, "on_each_pair's_order": {"agree": 1, "disagree": 0}, "mean_difference": -0.05, "mean_absolute_difference_as_percent_of_the_mean_size": 2.3, "mean_absolute_difference_in_changes_between_members_as_percent_of_their_mean_size": 16.7}, "RPBE against r²SCAN+rVV10": {"on_each_member's_sign": {"agree": 2, "disagree": 0}, "on_each_pair's_order": {"agree": 1, "disagree": 0}, "mean_difference": -0.145, "mean_absolute_difference_as_percent_of_the_mean_size": 11.9, "mean_absolute_difference_in_changes_between_members_as_percent_of_their_mean_size": 425.0}}}, {"quantity": "the saddle's energy from the gas, in eV", "methods_and_checks": [{"for": ["Si"], "about": "Plane-wave PAW DFT on slabs in VASP 6.6.1, with no zero-point terms. A learned potential proposed the structures, r²SCAN+rVV10 converged them, and any other method is a single point on those. This sort of step missed our check against measurements. Against 4 measured apparent activation energies, of silanes with silica's OH and of water with Al–CH₃, with zero-point terms added, r²SCAN+rVV10 was off by 0.27 eV on average (31% of their mean size), and too low in 2. On the same structures the error was 0.26 eV (30%) in HSE06-D3(BJ), 0.28 eV (33%) in rev-vdW-DF2, 0.48 eV (56%) in RPBE. Of 5 differences over 0.3 eV between those cases, r²SCAN+rVV10 had the right sign in 3, and was off by 0.45 eV (55%) on average. One reference was measured in supercritical CO₂, and one is our slope through two measured rates. No barrier of a metal precursor, or on a nitride, was checked. As a rough test of energies, one molecule's ligand exchanges in r²SCAN+rVV10 released this share of a whole cycle's measured heat, which includes the film's condensation: 72% for Al₂O₃. These checks, and any counts of repeated searches, are from calculations in our DFT code, another code. On our DFT code's structures for 81 cases, VASP's barriers and energies differed from that code's by a mean 0.016 eV in r²SCAN+rVV10 (1.4% of their mean size), by 0.009 eV or less in HSE06-D3(BJ) and RPBE (under 1%), and by 0.031 eV in rev-vdW-DF2 (3%). In the 38 quickest of 64 cases that were repeated whole, r²SCAN+rVV10's values differed by a median 0.013 eV (1%). But three of those searches ended with another path or site, and had values up to fourfold, or 1.5 eV, apart. RPBE has no dispersion term, so can put a state that dispersion binds, as it does a large adsorbed molecule, far too high. The methods' agreement is therefore also counted without it. A value “on a cluster” is a hybrid's on the slab, corrected to the named method on a cluster that is cut from it, and so isn't independent of that hybrid's."}, {"for": ["Zr"], "about": "Plane-wave PAW DFT on slabs in VASP 6.6.1, with no zero-point terms. A learned potential proposed the structures, r²SCAN+rVV10 converged them, and any other method is a single point on those. This sort of step missed our check against measurements. Against 4 measured apparent activation energies, of silanes with silica's OH and of water with Al–CH₃, with zero-point terms added, r²SCAN+rVV10 was off by 0.27 eV on average (31% of their mean size), and too low in 2. On the same structures the error was 0.26 eV (30%) in HSE06-D3(BJ), 0.28 eV (33%) in rev-vdW-DF2, 0.48 eV (56%) in RPBE. Of 5 differences over 0.3 eV between those cases, r²SCAN+rVV10 had the right sign in 3, and was off by 0.45 eV (55%) on average. One reference was measured in supercritical CO₂, and one is our slope through two measured rates. No barrier of a metal precursor, or on a nitride, was checked. As a rough test of energies, one molecule's ligand exchanges in r²SCAN+rVV10 released this share of a whole cycle's measured heat, which includes the film's condensation: 72% for Al₂O₃. These checks, and any counts of repeated searches, are from calculations in our DFT code, another code. On our DFT code's structures for 81 cases, VASP's barriers and energies differed from that code's by a mean 0.016 eV in r²SCAN+rVV10 (1.4% of their mean size), by 0.009 eV or less in HSE06-D3(BJ) and RPBE (under 1%), and by 0.031 eV in rev-vdW-DF2 (3%). In the 38 quickest of 64 cases that were repeated whole, r²SCAN+rVV10's values differed by a median 0.013 eV (1%). But three of those searches ended with another path or site, and had values up to fourfold, or 1.5 eV, apart. RPBE has no dispersion term, so can put a state that dispersion binds, as it does a large adsorbed molecule, far too high. The methods' agreement is therefore also counted without it."}], "members": [{"member": "Si", "r²SCAN+rVV10": 2.13, "CCSD(T) on a cluster": 2.4, "HSE06-D3(BJ)": 2.12, "rev-vdW-DF2": 2.09, "RPBE": 2.31, "ωB97M-V on a cluster": 2.31}, {"member": "Zr", "r²SCAN+rVV10": 1.55, "HSE06-D3(BJ)": 1.52, "rev-vdW-DF2": 1.52, "RPBE": 1.67}], "agreement": {"margin": 0.03, "all methods but CCSD(T) on a cluster and RPBE and ωB97M-V on a cluster": {"on_each_member's_sign": {"agree": 2, "disagree": 0}, "on_each_pair's_order": {"agree": 1, "disagree": 0}}, "all methods": {"on_each_member's_sign": {"agree": 2, "disagree": 0}, "on_each_pair's_order": {"agree": 1, "disagree": 0}}, "HSE06-D3(BJ) against r²SCAN+rVV10": {"on_each_member's_sign": {"agree": 2, "disagree": 0}, "on_each_pair's_order": {"agree": 1, "disagree": 0}, "mean_difference": -0.02, "mean_absolute_difference_as_percent_of_the_mean_size": 1.1, "mean_absolute_difference_in_changes_between_members_as_percent_of_their_mean_size": 3.4}, "rev-vdW-DF2 against r²SCAN+rVV10": {"on_each_member's_sign": {"agree": 2, "disagree": 0}, "on_each_pair's_order": {"agree": 1, "disagree": 0}, "mean_difference": -0.035, "mean_absolute_difference_as_percent_of_the_mean_size": 1.9, "mean_absolute_difference_in_changes_between_members_as_percent_of_their_mean_size": 1.7}, "RPBE against r²SCAN+rVV10": {"on_each_member's_sign": {"agree": 2, "disagree": 0}, "on_each_pair's_order": {"agree": 1, "disagree": 0}, "mean_difference": 0.15, "mean_absolute_difference_as_percent_of_the_mean_size": 8.2, "mean_absolute_difference_in_changes_between_members_as_percent_of_their_mean_size": 10.3}}}, {"quantity": "the adsorption energy, in eV", "methods_and_checks": [{"for": ["Si"], "about": "Plane-wave PAW DFT on slabs in VASP 6.6.1, with no zero-point terms. A learned potential proposed the structures, r²SCAN+rVV10 converged them, and any other method is a single point on those. This sort of step missed our check against measurements. Against 4 measured apparent activation energies, of silanes with silica's OH and of water with Al–CH₃, with zero-point terms added, r²SCAN+rVV10 was off by 0.27 eV on average (31% of their mean size), and too low in 2. On the same structures the error was 0.26 eV (30%) in HSE06-D3(BJ), 0.28 eV (33%) in rev-vdW-DF2, 0.48 eV (56%) in RPBE. Of 5 differences over 0.3 eV between those cases, r²SCAN+rVV10 had the right sign in 3, and was off by 0.45 eV (55%) on average. One reference was measured in supercritical CO₂, and one is our slope through two measured rates. No barrier of a metal precursor, or on a nitride, was checked. As a rough test of energies, one molecule's ligand exchanges in r²SCAN+rVV10 released this share of a whole cycle's measured heat, which includes the film's condensation: 72% for Al₂O₃. These checks, and any counts of repeated searches, are from calculations in our DFT code, another code. On our DFT code's structures for 81 cases, VASP's barriers and energies differed from that code's by a mean 0.016 eV in r²SCAN+rVV10 (1.4% of their mean size), by 0.009 eV or less in HSE06-D3(BJ) and RPBE (under 1%), and by 0.031 eV in rev-vdW-DF2 (3%). In the 38 quickest of 64 cases that were repeated whole, r²SCAN+rVV10's values differed by a median 0.013 eV (1%). But three of those searches ended with another path or site, and had values up to fourfold, or 1.5 eV, apart. RPBE has no dispersion term, so can put a state that dispersion binds, as it does a large adsorbed molecule, far too high. The methods' agreement is therefore also counted without it. A value “on a cluster” is a hybrid's on the slab, corrected to the named method on a cluster that is cut from it, and so isn't independent of that hybrid's."}, {"for": ["Zr"], "about": "Plane-wave PAW DFT on slabs in VASP 6.6.1, with no zero-point terms. A learned potential proposed the structures, r²SCAN+rVV10 converged them, and any other method is a single point on those. This sort of step missed our check against measurements. Against 4 measured apparent activation energies, of silanes with silica's OH and of water with Al–CH₃, with zero-point terms added, r²SCAN+rVV10 was off by 0.27 eV on average (31% of their mean size), and too low in 2. On the same structures the error was 0.26 eV (30%) in HSE06-D3(BJ), 0.28 eV (33%) in rev-vdW-DF2, 0.48 eV (56%) in RPBE. Of 5 differences over 0.3 eV between those cases, r²SCAN+rVV10 had the right sign in 3, and was off by 0.45 eV (55%) on average. One reference was measured in supercritical CO₂, and one is our slope through two measured rates. No barrier of a metal precursor, or on a nitride, was checked. As a rough test of energies, one molecule's ligand exchanges in r²SCAN+rVV10 released this share of a whole cycle's measured heat, which includes the film's condensation: 72% for Al₂O₃. These checks, and any counts of repeated searches, are from calculations in our DFT code, another code. On our DFT code's structures for 81 cases, VASP's barriers and energies differed from that code's by a mean 0.016 eV in r²SCAN+rVV10 (1.4% of their mean size), by 0.009 eV or less in HSE06-D3(BJ) and RPBE (under 1%), and by 0.031 eV in rev-vdW-DF2 (3%). In the 38 quickest of 64 cases that were repeated whole, r²SCAN+rVV10's values differed by a median 0.013 eV (1%). But three of those searches ended with another path or site, and had values up to fourfold, or 1.5 eV, apart. RPBE has no dispersion term, so can put a state that dispersion binds, as it does a large adsorbed molecule, far too high. The methods' agreement is therefore also counted without it."}], "members": [{"member": "Si", "r²SCAN+rVV10": -0.07, "CCSD(T) on a cluster": -0.08, "HSE06-D3(BJ)": -0.09, "rev-vdW-DF2": -0.07, "RPBE": 0.07, "ωB97M-V on a cluster": -0.08}, {"member": "Zr", "r²SCAN+rVV10": -0.08, "HSE06-D3(BJ)": -0.1, "rev-vdW-DF2": -0.09, "RPBE": 0.03}], "agreement": {"margin": 0.03, "all methods but CCSD(T) on a cluster and RPBE and ωB97M-V on a cluster": {"on_each_member's_sign": {"agree": 2, "disagree": 0}, "on_each_pair's_order": {"agree": 0, "disagree": 0, "too_close_to_tell": 1}}, "all methods": {"on_each_member's_sign": {"agree": 0, "disagree": 1, "too_close_to_tell": 1}, "on_each_pair's_order": {"agree": 0, "disagree": 0, "too_close_to_tell": 1}}, "HSE06-D3(BJ) against r²SCAN+rVV10": {"on_each_member's_sign": {"agree": 2, "disagree": 0}, "on_each_pair's_order": {"agree": 0, "disagree": 0, "too_close_to_tell": 1}, "mean_difference": -0.02, "mean_absolute_difference_as_percent_of_the_mean_size": 26.7, "mean_absolute_difference_in_changes_between_members_as_percent_of_their_mean_size": null}, "rev-vdW-DF2 against r²SCAN+rVV10": {"on_each_member's_sign": {"agree": 2, "disagree": 0}, "on_each_pair's_order": {"agree": 0, "disagree": 0, "too_close_to_tell": 1}, "mean_difference": -0.005, "mean_absolute_difference_as_percent_of_the_mean_size": 6.7, "mean_absolute_difference_in_changes_between_members_as_percent_of_their_mean_size": null}, "RPBE against r²SCAN+rVV10": {"on_each_member's_sign": {"agree": 0, "disagree": 1, "too_close_to_tell": 1}, "on_each_pair's_order": {"agree": 0, "disagree": 0, "too_close_to_tell": 1}, "mean_difference": 0.125, "mean_absolute_difference_as_percent_of_the_mean_size": 166.7, "mean_absolute_difference_in_changes_between_members_as_percent_of_their_mean_size": null}}}, {"quantity": "the reaction energy, in eV", "methods_and_checks": [{"for": ["Si"], "about": "Plane-wave PAW DFT on slabs in VASP 6.6.1, with no zero-point terms. A learned potential proposed the structures, r²SCAN+rVV10 converged them, and any other method is a single point on those. This sort of step missed our check against measurements. Against 4 measured apparent activation energies, of silanes with silica's OH and of water with Al–CH₃, with zero-point terms added, r²SCAN+rVV10 was off by 0.27 eV on average (31% of their mean size), and too low in 2. On the same structures the error was 0.26 eV (30%) in HSE06-D3(BJ), 0.28 eV (33%) in rev-vdW-DF2, 0.48 eV (56%) in RPBE. Of 5 differences over 0.3 eV between those cases, r²SCAN+rVV10 had the right sign in 3, and was off by 0.45 eV (55%) on average. One reference was measured in supercritical CO₂, and one is our slope through two measured rates. No barrier of a metal precursor, or on a nitride, was checked. As a rough test of energies, one molecule's ligand exchanges in r²SCAN+rVV10 released this share of a whole cycle's measured heat, which includes the film's condensation: 72% for Al₂O₃. These checks, and any counts of repeated searches, are from calculations in our DFT code, another code. On our DFT code's structures for 81 cases, VASP's barriers and energies differed from that code's by a mean 0.016 eV in r²SCAN+rVV10 (1.4% of their mean size), by 0.009 eV or less in HSE06-D3(BJ) and RPBE (under 1%), and by 0.031 eV in rev-vdW-DF2 (3%). In the 38 quickest of 64 cases that were repeated whole, r²SCAN+rVV10's values differed by a median 0.013 eV (1%). But three of those searches ended with another path or site, and had values up to fourfold, or 1.5 eV, apart. RPBE has no dispersion term, so can put a state that dispersion binds, as it does a large adsorbed molecule, far too high. The methods' agreement is therefore also counted without it. A value “on a cluster” is a hybrid's on the slab, corrected to the named method on a cluster that is cut from it, and so isn't independent of that hybrid's."}, {"for": ["Zr"], "about": "Plane-wave PAW DFT on slabs in VASP 6.6.1, with no zero-point terms. A learned potential proposed the structures, r²SCAN+rVV10 converged them, and any other method is a single point on those. This sort of step missed our check against measurements. Against 4 measured apparent activation energies, of silanes with silica's OH and of water with Al–CH₃, with zero-point terms added, r²SCAN+rVV10 was off by 0.27 eV on average (31% of their mean size), and too low in 2. On the same structures the error was 0.26 eV (30%) in HSE06-D3(BJ), 0.28 eV (33%) in rev-vdW-DF2, 0.48 eV (56%) in RPBE. Of 5 differences over 0.3 eV between those cases, r²SCAN+rVV10 had the right sign in 3, and was off by 0.45 eV (55%) on average. One reference was measured in supercritical CO₂, and one is our slope through two measured rates. No barrier of a metal precursor, or on a nitride, was checked. As a rough test of energies, one molecule's ligand exchanges in r²SCAN+rVV10 released this share of a whole cycle's measured heat, which includes the film's condensation: 72% for Al₂O₃. These checks, and any counts of repeated searches, are from calculations in our DFT code, another code. On our DFT code's structures for 81 cases, VASP's barriers and energies differed from that code's by a mean 0.016 eV in r²SCAN+rVV10 (1.4% of their mean size), by 0.009 eV or less in HSE06-D3(BJ) and RPBE (under 1%), and by 0.031 eV in rev-vdW-DF2 (3%). In the 38 quickest of 64 cases that were repeated whole, r²SCAN+rVV10's values differed by a median 0.013 eV (1%). But three of those searches ended with another path or site, and had values up to fourfold, or 1.5 eV, apart. RPBE has no dispersion term, so can put a state that dispersion binds, as it does a large adsorbed molecule, far too high. The methods' agreement is therefore also counted without it."}], "members": [{"member": "Si", "r²SCAN+rVV10": 0.87, "HSE06-D3(BJ)": 0.79, "rev-vdW-DF2": 0.82, "RPBE": 0.59}, {"member": "Zr", "r²SCAN+rVV10": 2.0, "HSE06-D3(BJ)": 1.88, "rev-vdW-DF2": 1.94, "RPBE": 1.68}], "agreement": {"margin": 0.03, "all methods but RPBE": {"on_each_member's_sign": {"agree": 2, "disagree": 0}, "on_each_pair's_order": {"agree": 1, "disagree": 0}}, "all methods": {"on_each_member's_sign": {"agree": 2, "disagree": 0}, "on_each_pair's_order": {"agree": 1, "disagree": 0}}, "HSE06-D3(BJ) against r²SCAN+rVV10": {"on_each_member's_sign": {"agree": 2, "disagree": 0}, "on_each_pair's_order": {"agree": 1, "disagree": 0}, "mean_difference": -0.1, "mean_absolute_difference_as_percent_of_the_mean_size": 7.0, "mean_absolute_difference_in_changes_between_members_as_percent_of_their_mean_size": 3.5}, "rev-vdW-DF2 against r²SCAN+rVV10": {"on_each_member's_sign": {"agree": 2, "disagree": 0}, "on_each_pair's_order": {"agree": 1, "disagree": 0}, "mean_difference": -0.055, "mean_absolute_difference_as_percent_of_the_mean_size": 3.8, "mean_absolute_difference_in_changes_between_members_as_percent_of_their_mean_size": 0.9}, "RPBE against r²SCAN+rVV10": {"on_each_member's_sign": {"agree": 2, "disagree": 0}, "on_each_pair's_order": {"agree": 1, "disagree": 0}, "mean_difference": -0.3, "mean_absolute_difference_as_percent_of_the_mean_size": 20.9, "mean_absolute_difference_in_changes_between_members_as_percent_of_their_mean_size": 3.5}}}]}